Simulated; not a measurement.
{"formula": "La2CuSbS5", "space_group": "Ima2", "property": "surface energy and band edges", "of": {"face": "(1 1 0)", "terminations": ["half a plane of S, with S at 0.30 Å beneath it as cut", "half a plane of S, with Sb at 1.10 Å beneath it as cut"]}, "method": {"name": "r²SCAN on a slab", "program": "dft"}, "notes": ["The cut leaves half of one plane on each side, and a face that ends in a whole plane can have very different values.", "The cut breaks 12.7 La–S (2.97 to 3.33 Å), 2.5 Cu–S (2.22 to 2.39 Å), 2.5 Sb–S (2.48 to 2.93 Å) and 1.7 La–Sb (3.51 Å) bonds per nm², for the two new faces together.", "The slab's two sides differ, so its energy and stress are their means, and any pair of numbers is in the order of the terminations.", "The slab is bare and stoichiometric. A learned potential (PET-OMat) chose its cut.", "The values leave out spin–orbit coupling.", "The remaining notes are on the crystal's structure and ground state.", "r²SCAN puts Cu's and Ag's filled d levels too high, so such a compound's gap is typically 0.6 to 1.1 eV too narrow, and can close."], "caution": "Some of these results are doubtful; see the notes after them.", "values": {"mean_surface_energy_J_per_m2": null, "ionisation_energy_eV": null, "electron_affinity_eV": null}, "structure": {"cell": {"a": 13.302, "b": 7.603, "c": 7.71}, "sites": [["La", "4a", 0, 0, 0], ["La", "4b", 0.25, 0.1372, 0.387], ["Cu", "4a", 0, 0, 0.5357], ["Sb", "4b", 0.25, 0.6766, 0.2217], ["S", "4b", 0.25, 0.5111, 0.4994], ["S", "8c", 0.1019, 0.6574, 0.8327], ["S", "8c", 0.1044, 0.1815, 0.6717]], "relaxed_in": "r²SCAN", "starting_structure": "a calculated one from the Materials Project", "slab": {"atoms": 108, "thickness_A": 19.8, "surface_cell": {"a": 8.58, "b": 13.87, "gamma": 96.8}}}, "ground_state": {"method": "r²SCAN", "program": "dft", "energy_above_hull_meV_per_atom": 2, "magnetic_order": "none"}, "notes_on_the_results": {"notes": ["As cut, the slab has an electric field inside, from a polar cut or from charge that passes between its sides, and it wasn't relaxed. Another termination of this face needn't have one. Such a field tilts a slab's levels, and makes its energy depend on its thickness. So its figures are unreliable, and none is given as a value."], "on_the_method": {"known_error": "None applies, since it gives no value."}}, "run_times": {"this_property": ["The learned potential PET-OMat, first guess at the structure, which DFT may not use (18 atoms): 8 s on 4 vCPUs (AMD EPYC).", "The learned potential PET-OMat, screening and relaxations of candidate slabs, 5 runs (at most 128 atoms): from 77 s (1 face) to 10 min (12 faces) on 16 vCPUs (AMD EPYC), summing to 20 min.", "r²SCAN single point, 24 runs: from 11 s (36 atoms, 9 k-points, cell with vacuum) to 11 min (108 atoms, 28 k-points, cell with vacuum) on 16 vCPUs (AMD EPYC), summing to 68 min.", "r²SCAN single point, 7 runs: from 22 s (18 atoms, 36 k-points) to 44 s (18 atoms, 42 k-points) on 4 vCPUs (AMD EPYC), summing to 3.6 min.", "r²SCAN relaxation in a fixed cell, 7 runs (cell with vacuum): from 45 s (36 atoms, 9 k-points, 6 steps) to 5.4 min (90 atoms, 6 k-points, 9 steps) on 16 vCPUs (AMD EPYC), summing to 14 min.", "r²SCAN single point with band energies, 3 runs (cell with vacuum): from 77 s (54 atoms, 9 k-points, bands at 16 k-points) to 4.2 min (90 atoms, 6 k-points, bands at 14 k-points) on 16 vCPUs (AMD EPYC), summing to 6.8 min.", "r²SCAN single point with band energies, 2 runs (18 atoms, bands at 1 k-point): 11 s (16 k-points) and 17 s (3×3×3 k-mesh) on 4 vCPUs (AMD EPYC).", "HSE06 single point with band energies (18 atoms, 3×3×3 k-mesh, bands at 4 k-points): 48 s on 16 vCPUs (AMD EPYC).", "HSE06 single point, 2 runs (36 atoms, 4 k-points, cell with vacuum): 16 to 20 min each on 16 vCPUs (AMD EPYC).", "Together these used 39 vCPU-hours.", "These runs were for 9 cuts of its faces together."]}}